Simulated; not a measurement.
{"formula": "CaSi2", "space_group": "P6/mmm", "property": "plasma frequency and Fermi velocity", "method": {"name": "r²SCAN", "program": "The DFT code and BoltzTraP2 26.3.1", "known_error": "In our tests on 28 metals, its plasma frequencies missed the measured ones by 13% in the median and were mostly too high, most of all in the magnets Fe and FeSn, at 1.7 and 2.6 times the measured."}, "notes": ["BoltzTraP2 interpolated the bands from 240 irreducible k-points. The sums over the Fermi surface are at 300 K, without spin–orbit coupling. The plasma frequency is Drude's, unscreened. All electrons are taken to have one mean free path λ, which isn't calculated. Correlations that make electrons heavier are left out."], "structure": {"cell": {"a": 4.04, "c": 4.325}, "sites": [["Ca", "1a", 0, 0, 0], ["Si", "2d", "1/3", "2/3", 0.5]], "relaxed_in": "r²SCAN", "starting_structure": "a calculated one from the Open Quantum Materials Database"}, "values": {"plasma_frequency_eV": 6.2, "rms_fermi_velocity_1e5_m_per_s": 7.68, "resistivity_times_mean_free_path_1e-16_ohm_m2": 10.4, "lowest_plasma_frequency_eV": 3.67, "highest_plasma_frequency_eV": 7.14, "resistivity_times_mean_free_path_along_best_axis_1e-16_ohm_m2": 7.96, "resistivity_times_mean_free_path_along_worst_axis_1e-16_ohm_m2": 26.0}, "ground_state": {"method": "r²SCAN", "program": "dft", "energy_above_hull_meV_per_atom": 94, "magnetic_order": "none"}, "notes_on_the_results": {"notes": ["The plasma frequency is 7.14 eV in the ab plane and 3.67 along c, with a root mean square of 6.20. On their own k-mesh, these sums have 0.51 states per eV and atom at the Fermi level.", "The resistivity times λ is 7.96 × 10⁻¹⁶ Ω m² in the ab plane and 26.0 along c, with a harmonic mean of 10.4.", "The remaining notes are on the crystal's structure and ground state.", "The crystal lies 94 meV per atom above another structure of this formula, one from the Materials Project in space group R-3m."]}, "run_times": {"this_property": ["r²SCAN single point with band energies, 3 runs (3 atoms, 900 k-points): from 7 s (bands at 114 k-points) to 9 s (bands at 320 k-points) on 4 vCPUs (AMD EPYC), summing to 24 s.", "BoltzTraP2, band interpolation and Boltzmann transport, 2 runs (3 atoms, 3 bands): 9 s (114 irreducible k-points) and 10 s (240 irreducible k-points) on 4 vCPUs (Intel Xeon).", "Together these used 2.9 vCPU-minutes."]}}